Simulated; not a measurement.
{"formula": "CaPtSi3", "space_group": "I4mm", "property": "Seebeck coefficient against doping and temperature", "of": {"carriers": "holes"}, "method": {"name": "Boltzmann equation at a constant relaxation time, on r²SCAN's bands with spin–orbit coupling", "program": "The DFT code and BoltzTraP2 26.3.1", "known_error": "In our tests on six undoped semimetals at 300 K, it had the wrong sign in four, and missed the measured coefficients by 9 to 177 μV/K. In later tests with the DFT code on ScAs and WSi₂, whose bands overlap by over 1 eV, it had the right signs, and missed their small coefficients by up to 7 μV/K. Our only test on a doped crystal whose bands overlap by over 0.1 eV in r²SCAN was Cu₃SbSe₄, which is really a semiconductor, and there it missed measured coefficients by up to 340 μV/K."}, "notes": ["Each mass is that of one parabolic band with as many holes and the same conductivity or Seebeck coefficient. Those are of the holes alone, and count the undoped crystal's own among them.", "The values without an axis are for grains of all orientations side by side.", "While one sign of carrier conducts, the coefficient depends on how the relaxation time changes with energy, and not on its length. The second set of values has scattering in proportion to the density of states, which in doped crystals missed measurements by more, nearly always falling short, and sometimes had the wrong sign. Among undoped semimetals it had the measured sign in CoSi, NbP, NbAs, TaAs and ScAs, but on r²SCAN's bands not in Fe₂VAl.", "Doping only moves the Fermi level in the static crystal's bands, which is crude at 10²¹ per cm³. Phonon drag and polarons are left out, and whether the crystal can be so doped or so heated isn't calculated."], "caution": "Some of these results are doubtful; see the notes after them.", "values": {"net_doping_per_cm3": [1e+18, 1e+19, 1e+20, 1e+21], "seebeck_coefficient_microvolt_per_K": {"300 K": [-1, -1, -1, -1], "600 K": [-2, -2, -2, -2], "900 K": [-4, -4, -4, -3]}, "seebeck_coefficient_with_scattering_by_density_of_states_microvolt_per_K": {"300 K": [-4, -4, -4, 0], "600 K": [-5, -5, -5, -3], "900 K": [-7, -7, -7, -6]}, "seebeck_coefficient_by_axis_microvolt_per_K": {"a": {"300 K": [-3, -3, -3, -2], "600 K": [-5, -5, -5, -5], "900 K": [-8, -8, -8, -8]}, "c": {"300 K": [3, 3, 3, 3], "600 K": [5, 5, 5, 5], "900 K": [8, 8, 8, 8]}}, "conductivity_over_relaxation_time_1e18_per_ohm_m_s": {"300 K": [420, 420, 420, 410], "600 K": [420, 420, 420, 410], "900 K": [420, 420, 420, 410]}, "conductivity_over_relaxation_time_by_axis_1e18_per_ohm_m_s": {"a": {"300 K": [450, 450, 450, 440], "600 K": [450, 450, 450, 440], "900 K": [450, 450, 450, 440]}, "c": {"300 K": [350, 350, 350, 360], "600 K": [350, 350, 350, 360], "900 K": [350, 350, 350, 360]}}, "undoped_seebeck_coefficient_microvolt_per_K": {"300 K": -1, "600 K": -2, "900 K": -4}, "undoped_seebeck_coefficient_with_scattering_by_density_of_states_microvolt_per_K": {"300 K": -4, "600 K": -5, "900 K": -7}, "undoped_seebeck_coefficient_by_axis_microvolt_per_K": {"a": {"300 K": -3, "600 K": -5, "900 K": -8}, "c": {"300 K": 3, "600 K": 5, "900 K": 8}}, "undoped_conductivity_over_relaxation_time_1e18_per_ohm_m_s": {"300 K": 420, "600 K": 420, "900 K": 420}, "undoped_conductivity_over_relaxation_time_by_axis_1e18_per_ohm_m_s": {"a": {"300 K": 450, "600 K": 450, "900 K": 450}, "c": {"300 K": 350, "600 K": 350, "900 K": 350}}, "undoped_carriers_of_each_sign_per_cm3": {"300 K": 3.6e+21, "600 K": 3.7e+21, "900 K": 3.7e+21}, "fermi_level_below_the_valence_band_top_eV": {"300 K": [1.61, 1.61, 1.61, 1.67], "600 K": [1.61, 1.61, 1.61, 1.67], "900 K": [1.61, 1.61, 1.61, 1.67]}, "conductivity_mass_in_electron_masses": {"300 K": [0.57, 0.57, 0.57, 0.57], "600 K": [0.57, 0.57, 0.57, 0.57], "900 K": [0.58, 0.58, 0.58, 0.58]}, "seebeck_mass_in_electron_masses": {"300 K": [1.1, 1.1, 1.1, 1.1], "600 K": [1.0, 1.0, 1.0, 1.0], "900 K": [1.0, 1.0, 1.0, 0.99]}, "overlap_of_these_bands_eV": 2.45}, "structure": {"cell": {"a": 4.224, "c": 9.851}, "sites": [["Ca", "2a", 0, 0, 0], ["Pt", "2a", 0, 0, 0.358], ["Si", "2a", 0, 0, 0.5994], ["Si", "4b", 0, 0.5, 0.2407]], "relaxed_in": "r²SCAN", "starting_structure": "a calculated one from the Materials Project"}, "ground_state": {"method": "r²SCAN", "program": "dft", "energy_above_hull_meV_per_atom": 12, "magnetic_order": "none"}, "notes_on_the_results": {"notes": ["The undoped crystal's own electrons and holes change the coefficient by 10 μV/K or more up to 10²¹ per cm³ at 300 K, up to 10²¹ at 600 K and up to 10²¹ at 900 K, and the second set's often at heavier doping and lower temperature too. Those values, of which some even have their sign reversed, hang on the overlap, and on giving electrons and holes the same relaxation time.", "The bands have an overlap of 2.45 eV, against an overlap of 2.48 eV without spin–orbit coupling. A narrow gap or an overlap can change much with the method, and these results with it.", "Within 0.3 eV of their top, the valence bands have maxima at the zone-boundary point k = (0, 0, 1) (one valley). Here k is in the reciprocal axes of the conventional cell. Valleys with a barrier of under 15 meV between them count as one.", "BoltzTraP2 interpolated the bands from 835 k-points that symmetry leaves distinct, and misses further points in and around the overlap by about 9 meV.", "If the real crystal has a gap, even HSE06 may leave it too narrow or closed, since the structure was relaxed without one, which can move the bonds that set it.", "The undoped values hang on the overlap, and the coefficient above all on the assumption that electrons and holes have the same relaxation time.", "No doping that was calculated gives the coefficient the carriers' own sign, so they have no power factor."]}, "run_times": {"this_property": ["r²SCAN+SOC single point with band energies, 4 runs (5 atoms, 600 k-points): from 12 s (bands at 60 k-points) to 50 s (bands at 273 k-points) on 16 vCPUs, summing to 1.7 min.", "BoltzTraP2, band interpolation and Boltzmann transport (5 atoms, 14 bands, 835 irreducible k-points): 53 s on 4 vCPUs (AMD EPYC).", "BoltzTraP2, band interpolation and search for valleys (5 atoms, 14 bands, 835 irreducible k-points): 42 s on 4 vCPUs (AMD EPYC).", "Together these used 34 vCPU-minutes."]}}